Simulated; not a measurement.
{"formula": "YPt5Si2", "space_group": "Immm", "property": "relaxed structure and formation energy", "method": {"name": "r²SCAN", "program": "our DFT code", "known_error": "On alloys and other crystals with few anions or none in our tests, it missed measured formation enthalpies by 0.05 eV per atom and volumes by 1.5% on average. Its competing phases and elements may have used any of our builds. Put on one zero, their energies agreed within 0.13 meV per atom in nine of ten, but about one magnetic run in fifty ended in another state."}, "notes": ["A learned potential took the relaxation's first steps, and DFT finished it. No distortion of lower symmetry was looked for, except any that an order of spins or orbitals brings, so the crystal may be unstable against one.", "The values with spin–orbit coupling rest on a further run, with no atom moved. All the others leave it out. In our tests on six compounds, our DFT code and VASP differed by 0.01 eV per atom on average in the coupling's effect on the formation energy.", "The hull is built from a list of measured and predicted phases of these elements, in the same method. Most of those were relaxed by a learned potential and then loosely by DFT, which in a few left the potential's cell as it was.", "In our tests the cohesive energies of 22 transition metals missed by 0.4 eV per atom on average, and a compound carries its elements' errors in proportion.", "The states at the Fermi level are averaged over about 0.1 eV.", "A label such as Pt1 counts that element's sites, in the structure's order.", "The formation energy is relative to hcp Y (ferromagnetic in r²SCAN, unlike the real metal; the moments lower that metal by about 40 meV per Y atom), fcc Pt and diamond Si.", "Our list of phases has no other structure of this formula, so none was compared."], "structure": {"cell": {"a": 3.885, "b": 6.987, "c": 9.704}, "sites": [["Y", "2a", 0, 0, 0], ["Pt", "2d", 0.5, 0, 0.5], ["Pt", "8l", 0, 0.2025, 0.3526], ["Si", "4j", 0.5, 0, 0.2534]], "relaxed_in": "r²SCAN", "before_relaxation": {"source": "a calculated one from the Alexandria database", "space_group": "Immm", "cell": {"a": 3.901, "b": 7.06, "c": 9.747}, "sites": [["Y", "2a", 0, 0, 0], ["Pt", "2d", 0.5, 0, 0.5], ["Pt", "8l", 0, 0.2025, 0.3529], ["Si", "4j", 0.5, 0, 0.2524]]}}, "values": {"formation_energy_eV_per_atom": -0.962, "energy_above_hull_meV_per_atom": 53, "cohesive_energy_eV_per_atom": 6.19, "band_gap_eV": 0.0, "states_at_fermi_level_per_eV_per_atom": 0.38, "unenhanced_sommerfeld_coefficient_mJ_per_K2_per_mol_of_atoms": 0.89, "density_g_per_cm3": 14.13, "volume_Å3_per_atom": 16.46, "magnetic_order": "none", "formation_energy_with_spin_orbit_eV_per_atom": -0.933, "band_gap_with_spin_orbit_eV": 0.0, "states_at_fermi_level_with_spin_orbit_per_eV_per_atom": 0.42, "dimensions_of_bonding": 3, "is_polar": false, "nearest_neighbours_Å": {"Pt–Si": 2.32, "Y–Si": 3.13}, "neighbours": {"Y": "4 Si at 3.13 Å and 10 Pt (8 at 3.18 and 2 at 3.49 Å)", "Pt1": "2 Si at 2.39 Å (180° apart), 8 Pt at 2.80 Å and 2 Y at 3.49 Å", "Pt2": "3 Si (1 at 2.32 and 2 at 2.59 Å), 6 Pt (2 at 2.80, 1 at 2.83 and 3 at 2.86 Å) and 2 Y at 3.18 Å", "Si": "7 Pt (2 at 2.32, 1 at 2.39 and 4 at 2.59 Å) and 2 Y at 3.13 Å"}, "shortest_distances_of_other_pairs_Å": {"Y–Y": 3.88, "Si–Si": 3.88}, "lowest_mixture_of_other_formulas": [{"formula": "YPt3Si", "space_group": "P4mm", "share_of_atoms": 0.625, "formation_energy_eV_per_atom": -1.163, "structure_is_by_analogy": true}, {"formula": "Pt2Si", "space_group": "I4/mmm", "share_of_atoms": 0.375, "formation_energy_eV_per_atom": -0.769, "structure_is_from": "the Materials Project"}], "energy_above_that_mixture_meV_per_atom": 53}, "notes_on_the_results": {"notes": ["No lower state came from starting with parallel spins."]}, "run_times": {"relaxation_and_ground_state": ["The learned potential PET-MAD, first guess at the structure, which DFT may not use (8 atoms): 12 s on 4 vCPUs (AMD EPYC).", "Our DFT code, r²SCAN single point, 5 runs (8 atoms): from 8 s (288 k-points, light settings) to 15 s (675 k-points) on 4 vCPUs (AMD EPYC), summing to 60 s.", "Our DFT code, r²SCAN relaxation (8 atoms, 288 k-points, 6 steps): 10 s on 16 vCPUs (AMD EPYC).", "Our DFT code, r²SCAN single point with band energies (8 atoms, 320 k-points, bands at 286 k-points): 11 s on 16 vCPUs (AMD EPYC).", "Our DFT code, r²SCAN single point with density of states (8 atoms, 135 k-points, 1,080-point k-mesh for the density of states): 21 s on 4 vCPUs (AMD EPYC).", "Our DFT code, r²SCAN+SOC single point with density of states (8 atoms, 135 k-points, 1,080-point k-mesh for the density of states): 19 s on 16 vCPUs (AMD EPYC).", "Together these used 17 vCPU-minutes."]}}